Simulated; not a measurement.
{"formula": "Tl6NpCl12", "space_group": "P-1", "property": "orbital make-up of the electronic states", "method": {"name": "r²SCAN+U (U = 1 eV on Np), with Löwdin's projections of the states", "program": "dft", "known_error": "We haven't tested it with a U on an f shell, and without a U another choice of orbitals often changes a share by 10 to 60% of itself, and typically moves a centre by 0.1 eV, or by 0.3 for an early metal's d and 0.7 for a metal's p."}, "notes": ["The DFT code projects the states on free atoms' orbitals, made orthogonal by Löwdin's method, and our own script averages over energy, so counts and shares are approximate.", "A shell's centre is the mean energy of the middle 80% of its filled states, over all its element's atoms, and its marks are the means around their 10% and 90% points. Its count includes its share of the bonds, so a formally empty shell has one too.", "Energies are from the valence-band top, and states are counted down to −12 eV, or −17 for Tl 6s, Tl 6p, Np 6d and Cl 3p. A shell may have gaps between its marks, so its centre is a mean and needn't be a level. Weight in a distant band can pull a mark far out, and the centre too.", "The U lowers the filled states of the shell that it acts on and raises the empty ones, so these figures depend on its size.", "In reality the 5f states of Np are much changed by spin–orbit coupling and by correlation, which are left out, so their figures are only a rough guide.", "The shares of the highest filled and the lowest empty state are means over any states that are degenerate with them. Those within 0.3 eV can differ, since a flatter band nearby can outweigh that state.", "The rest of the states lies in shells that aren't named, such as most elements' outer s, or in no orbital, as between the atoms. Most metals' empty p shells aren't projected on, so their neighbours' counts and shares take in part of that weight.", "The d shell of Np is wide enough to take in part of the neighbours' states, so its weight in the filled states can be too high.", "These states are calculated without spin–orbit coupling, which would split Tl 6p.", "The remaining notes are on the crystal's structure and ground state.", "The ground state's moments on neptunium are the spins alone, without the orbital moments that spin–orbit coupling brings. The real moments on neptunium, and their order, may be quite different, or they may vanish.", "r²SCAN+U can choose the wrong magnetic order, or give one to a crystal that really has none."], "caution": "The crystal's structure or ground state is in some doubt; see the notes after the results.", "values": {"filled_shells": {"Tl 6s": {"electrons_per_atom": 1.8, "centre_eV": -3.29, "lower_mark_eV": -5.4, "upper_mark_eV": -0.4}, "Tl 6p": {"electrons_per_atom": 0.8, "centre_eV": null, "lower_mark_eV": null, "upper_mark_eV": -1.1}, "Np 6d": {"electrons_per_atom": 2.1, "centre_eV": null, "lower_mark_eV": null, "upper_mark_eV": -2.2}, "Np 5f": {"electrons_per_atom": 3.8, "centre_eV": -1.49, "lower_mark_eV": -2.4, "upper_mark_eV": -0.8}, "Cl 3p": {"electrons_per_atom": 5.4, "centre_eV": -2.06, "lower_mark_eV": -3.7, "upper_mark_eV": -0.9}}, "shares_within_0.3_eV_of_the_valence_band_top_percent": {"Cl 3p": 66, "Tl 6s": 28, "Tl 6p": 3, "Np 5f": 1, "the rest": 1}, "shares_within_0.3_eV_of_the_conduction_band_bottom_percent": {"Np 5f": 53, "Cl 3p": 25, "Tl 6s": 16, "Tl 6p": 3, "Np 6d": 1, "the rest": 3}, "shares_of_the_highest_filled_state_percent": {"Cl 3p": 62, "Tl 6s": 32, "Np 5f": 3, "Tl 6p": 2, "the rest": 1}, "shares_of_the_lowest_empty_state_percent": {"Np 5f": 50, "Cl 3p": 24, "Tl 6s": 17, "Tl 6p": 4, "Np 6d": 1, "the rest": 4}}, "structure": {"cell": {"a": 8.569, "b": 8.768, "c": 17.839, "alpha": 96.44, "beta": 101.09, "gamma": 99.44}, "sites": [["Tl", "2i", 0.1257, 0.3162, 0.3014], ["Tl", "2i", 0.1722, 0.2978, 0.7903], ["Tl", "2i", 0.3016, 0.6369, 0.0695], ["Tl", "2i", 0.3435, 0.6247, 0.5657], ["Tl", "2i", 0.364, 0.8717, 0.347], ["Tl", "2i", 0.3687, 0.8083, 0.8284], ["Np", "1a", 0, 0, 0], ["Np", "1b", 0, 0, 0.5], ["Cl", "2i", 0.0043, 0.0654, 0.6502], ["Cl", "2i", 0.0378, 0.3018, 0.0352], ["Cl", "2i", 0.0569, 0.2924, 0.4821], ["Cl", "2i", 0.0576, 0.0267, 0.8605], ["Cl", "2i", 0.1021, 0.6479, 0.2027], ["Cl", "2i", 0.2087, 0.4982, 0.7006], ["Cl", "2i", 0.3081, 0.9947, 0.5248], ["Cl", "2i", 0.3086, 0.0016, 0.048], ["Cl", "2i", 0.3448, 0.4784, 0.9116], ["Cl", "2i", 0.3845, 0.5521, 0.3992], ["Cl", "2i", 0.3992, 0.1586, 0.7788], ["Cl", "2i", 0.4126, 0.1816, 0.2764]], "relaxed_in": "r²SCAN+U (U = 1 eV on Np)", "starting_structure": "a calculated one from the Alexandria database"}, "ground_state": {"method": "r²SCAN+U", "program": "dft", "energy_above_hull_meV_per_atom": 43, "magnetic_order": "ferrimagnetic", "kind_of_order_is_decided_in_this_method": false}, "notes_on_the_results": {"notes": ["Part of Tl 6p lies far down, among the s bands, which pull its lower mark down to −14.6 eV, and can pull its centre too, which comes out at −5.07 eV, so neither is given as a value.", "Part of Np 6d lies far down, among the s bands, which pull its lower mark down to −14.6 eV, and can pull its centre too, which comes out at −5.08 eV, so neither is given as a value.", "The remaining notes are on the crystal's structure and ground state.", "The crystal's relaxation began in space group R-3 with 19 atoms in the primitive cell, and didn't keep that symmetry.", "The magnetic order is undecided, since the states that were compared may fill their orbitals differently. Its opposed Np moments are equal, as in an antiferromagnet, and it counts as ferrimagnetic only because no symmetry relates their sites.", "Against the structure on which the magnetic orders were first compared, the lowest one's relaxation strains the crystal by up to 6.5% and shifts atoms by up to 1.17 Å.", "Relaxed from the crystal's structure, a start with parallel spins ends as low or lower, so the magnetic order is in doubt.", "The electrons with a U may settle in several states, and this is the lowest that a search found in this cell. An order of f orbitals can distort a crystal far more here than it really does."]}, "run_times": {"this_property": ["r²SCAN+U single point with density of states (38 atoms, 3×3×3 k-mesh, 196-point k-mesh for the density of states, spin-polarised): 13 min on 16 vCPUs (Intel Xeon)."]}}